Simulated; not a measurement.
{"formula": "CsSrNbSe4", "space_group": "P2_1/m", "property": "effective masses", "method": {"name": "r²SCAN+rVV10 without spin–orbit coupling or phonons, as the bare bands' conductivity masses, averaged over each edge's carriers at 300 K", "program": "The DFT code and BoltzTraP2 26.3.1", "known_error": "In our tests against HSE06 with spin–orbit coupling, r²SCAN's mean masses were 8% off for the electrons of 12 semiconductors and 13% off for the holes of nine, which were mostly too light."}, "notes": ["A carrier's mass is the harmonic mean over directions.", "The distance to the next band is the least at one k-point, among the states within 0.1 eV of the edge.", "Coordinates of k are in the reciprocal axes of the conventional cell.", "The remaining notes are on the crystal's structure and ground state.", "The gap in r²SCAN+rVV10 is typically 20 to 30% too narrow, by our tests."], "structure": {"cell": {"a": 7.09, "b": 7.216, "c": 9.826, "beta": 108.8}, "sites": [["Cs", "2e", 0.2236, 0.25, 0.4326], ["Sr", "2e", 0.2712, 0.25, 0.9549], ["Nb", "2e", 0.7038, 0.25, 0.8196], ["Se", "2e", 0.9026, 0.25, 0.0672], ["Se", "2e", 0.9061, 0.25, 0.6656], ["Se", "4f", 0.4815, 0.5104, 0.7757]], "relaxed_in": "r²SCAN+rVV10", "starting_structure": "a calculated one from the Alexandria database"}, "values": {"electron_mass_mₑ": 1.4, "electron_masses_by_direction_mₑ": {"along b": 0.69, "at 19° from [10−1]": 2.2, "along [101]": 4.1}, "electron_density_of_states_mass_mₑ": 1.8, "effective_density_of_conduction_states_at_300_K_per_cm3": 6.1e+19, "conduction_bottom_at": "Γ", "distance_to_the_next_conduction_band_eV": 0.22, "hole_mass_mₑ": 1.1, "hole_masses_by_direction_mₑ": {"along b": 0.47, "at 5° from a": 2.2, "at 5° from the normal to the ab plane": 18}, "hole_density_of_states_mass_mₑ": 2.8, "effective_density_of_valence_states_at_300_K_per_cm3": 1.2e+20, "valence_top_at": "near k = (0.35, 0, 0.24)", "distance_to_the_next_valence_band_eV": 0.01}, "ground_state": {"method": "r²SCAN+rVV10", "program": "dft", "energy_above_hull_meV_per_atom": 20, "magnetic_order": "none"}, "run_times": {"this_property": ["r²SCAN+rVV10 single point with band energies, 5 runs (14 atoms, 24 k-points): from 12 s (bands at 39 k-points) to 51 s (bands at 244 k-points) on 16 vCPUs, summing to 2.1 min.", "r²SCAN+rVV10 single point with band energies (14 atoms, 24 k-points, bands at 1 k-point): 19 s on 4 vCPUs (Intel Xeon).", "BoltzTraP2, band interpolation and Boltzmann transport (14 atoms, 9 bands, 454 irreducible k-points): 6 s on 4 vCPUs (AMD EPYC).", "Together these used 35 vCPU-minutes."]}}